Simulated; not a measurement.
{"formula": "Sc3Mg2Cu3", "space_group": "Immm", "property": "electric field gradients and quadrupole couplings", "method": {"name": "r²SCAN", "program": "dft", "known_error": "In our tests on 74 crystals, 83 quadrupole couplings of various elements lay typically 10% from the measured ones, and within 25% four times in five, though small ones can be far off."}, "notes": ["The gradients are for atoms at rest. Vzz is the tensor's principal value of largest size. A coupling is the size of eQVzz/h, for the isotope's tabulated quadrupole moment Q (Stone, IAEA, INDC(NDS)-0833, 2021). A site's number counts its element's sites in the structure's order."], "caution": "Some of these results are doubtful; see the notes after them.", "values": {"sites": {"Sc1": {"Vzz_1e21_V_per_m2": 0.67, "asymmetry": 0.75, "isotope": "45Sc", "quadrupole_coupling_size_MHz": 3.56, "highest_NQR_line_MHz": 0.716}, "Sc2": {"Vzz_1e21_V_per_m2": 1.48, "asymmetry": 0.75, "isotope": "45Sc", "quadrupole_coupling_size_MHz": 7.88, "highest_NQR_line_MHz": 1.59}, "Mg": {"Vzz_1e21_V_per_m2": -0.85, "asymmetry": 0.0, "isotope": "25Mg", "quadrupole_coupling_size_MHz": 4.09, "highest_NQR_line_MHz": 1.23}, "Cu1": {"Vzz_1e21_V_per_m2": -0.8, "asymmetry": 0.37, "Vzz_axis": "along b", "isotope": "63Cu", "quadrupole_coupling_size_MHz": 4.26, "highest_NQR_line_MHz": 2.18}, "Cu2": {"Vzz_1e21_V_per_m2": -1.66, "asymmetry": 0.8, "Vzz_axis": "along b", "isotope": "63Cu", "quadrupole_coupling_size_MHz": 8.8, "highest_NQR_line_MHz": 4.85}}}, "structure": {"cell": {"a": 3.205, "b": 4.725, "c": 19.247}, "sites": [["Sc", "2a", 0, 0, 0], ["Sc", "4j", 0.5, 0, 0.383], ["Mg", "4i", 0, 0, 0.2281], ["Cu", "2c", 0.5, 0.5, 0], ["Cu", "4j", 0.5, 0, 0.115]], "relaxed_in": "r²SCAN", "starting_structure": "a calculated one from the Alexandria database"}, "ground_state": {"method": "r²SCAN", "program": "dft", "energy_above_hull_meV_per_atom": 47, "magnetic_order": "none"}, "notes_on_the_results": {"notes": ["At Cu1, a coarser mesh of k-points changes the gradient by 6%.", "By Löwdin's projections, Cu1's d orbitals hold 9.68 electrons, and dxy + dx²−y² − (dxz + dyz)/2 − dz² is −0.01, with z along the axis of Vzz; Cu2's d orbitals hold 9.72 electrons, and dxy + dx²−y² − (dxz + dyz)/2 − dz² is +0.01, with z along the axis of Vzz. These counts move charge from anions to cations, so they compare only between sites with like neighbours, and to about 0.03 electron. A positive imbalance makes Vzz more positive, but uneven p orbitals, which aren't counted, often outweigh it.", "At Sc1, Sc2 and Mg, a coarser mesh of k-points may change the gradient by up to a quarter, or by 0.04 × 10²¹ V/m² where it is small."]}, "run_times": {"this_property": ["r²SCAN single point with electric field gradients, 2 runs (8 atoms): 15 s (1,280 k-points) and 27 s (2,592 k-points) on 16 vCPUs (AMD EPYC).", "r²SCAN single point (8 atoms, 640 k-points): 37 s on 4 vCPUs (AMD EPYC).", "Together these used 14 vCPU-minutes."]}}